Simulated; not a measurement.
{"formula": "C10H6O4", "space_group": "P2_1/c", "property": "refractive index and optical absorption", "method": {"name": "r²SCAN+rVV10 by independent particles, moved to HSE06's gap, without excitons, local fields, phonons or spin–orbit coupling", "program": "dft", "known_error": "In our tests on three crystals of molecules or rare-gas atoms the refractive index was 6 to 9% too high, partly because their relaxed cells are denser than the measured ones."}, "notes": ["Local fields, which are strong in a molecule or a molecular ion, would lower the index most along its bonds, and can halve the birefringence, though they hardly changed a carbonate's.", "The onsets rest on HSE06's gap, which is too narrow in such crystals, and leave out excitons, which lower a real edge and so take back much of that error, or reverse it. In our two tests, that gap lay 0.3 and 0.4 eV above the measured edge of absorption.", "Coordinates of k are in the reciprocal axes of the conventional cell."], "caution": "The crystal's structure or ground state is in some doubt; see the notes after the results.", "structure": {"cell": {"a": 6.005, "b": 12.095, "c": 5.553, "beta": 108.86}, "sites": [["C", "4e", 0.0809, 0.0224, 0.4439], ["C", "4e", 0.1775, 0.6282, 0.6697], ["C", "4e", 0.1907, 0.5182, 0.7771], ["C", "4e", 0.3014, 0.1563, 0.378], ["C", "4e", 0.3313, 0.0705, 0.2354], ["H", "4e", 0.0692, 0.6894, 0.7268], ["H", "4e", 0.376, 0.2381, 0.4146], ["H", "4e", 0.4455, 0.0693, 0.1199], ["O", "4e", 0.1495, 0.1283, 0.506], ["O", "4e", 0.2852, 0.6536, 0.5244]], "relaxed_in": "r²SCAN+rVV10", "starting_structure": "a measured one from the Crystallography Open Database"}, "values": {"refractive_index_at_long_wavelengths": 1.99, "electronic_permittivity": 3.95, "refractive_index_at_589_nm": 2.3, "refractive_index_at_589_nm_by_polarisation": {"at 52° from c": 1.64, "along b": 2.0, "at 34° from a": 3.04}, "birefringence_at_long_wavelengths": 0.789, "birefringence_at_589_nm": 1.395, "abbe_number": null, "onset_of_direct_absorption_at_1_per_μm_eV": 2.54, "onset_above_band_gap_eV": 0.03, "onset_of_direct_absorption_at_10_per_μm_eV": 2.54, "direct_absorption_at_589_nm_per_μm": 0, "efficiency_of_an_ideal_solar_cell_0.5_μm_thick_by_direct_absorption_percent": 11.6}, "ground_state": {"method": "r²SCAN+rVV10", "program": "dft", "energy_above_hull_meV_per_atom": 351, "magnetic_order": "none"}, "notes_on_the_results": {"notes": ["Every transition is moved up by 0.60 eV, which makes the least direct gap 2.54 eV, as in HSE06. The band gap in HSE06 is 2.51 eV, and without phonons nothing is absorbed between the two.", "The transition across r²SCAN+rVV10's least direct gap, at the zone-boundary point k = (0, 0.5, 0.5), is allowed: its Kane energy 2|p|²/m is 1.10 eV, as a mean over polarisations. Several states lie at each end, and the Kane energy is summed over those at one end.", "Some polarisation reaches 1 per μm at 2.54 eV, and at 3.38 eV all of them do, a spread of 0.84 eV. The first polarisation lies at 25° from a and the last at 39° from a, 64° apart.", "Up to 10 eV, the mean ε₂, smoothed by 0.1 eV, has 6 peaks, of which the lowest in energy and the most prominent are 6.1 at 2.7 eV, 4.9 at 5.3 eV, 1.3 at 6.2 eV and 2.4 at 7.6 eV.", "The mean index rises by 1.3621 from 656 to 486 nm, for an Abbe number of 1.0, which doesn't count, since the crystal absorbs at or near those wavelengths.", "Sunlight (AM1.5G) offers 6.1 mA/cm² above the band gap of 2.51 eV, of which a film 500 nm thick on a mirror, with no reflection at its front, absorbs 5.7. With only the radiative loss of a perfect absorber with that gap, a film's efficiency would be 11.6%.", "The remaining notes are on the crystal's structure and ground state.", "In our tests on crystals of molecules, so narrow a gap in r²SCAN+rVV10 was typically 25 to 40% narrower than HSE06's, which may itself be too narrow."]}, "run_times": {"this_property": ["HSE06 single point with band energies (40 atoms, 24 k-points, bands at 4 k-points): 38 s on 16 vCPUs (Intel Xeon).", "r²SCAN+rVV10 single point with independent-particle optics (40 atoms, 48 k-points, 165 bands, k·p interpolation between the k-points): 30 s on 16 vCPUs (Intel Xeon).", "r²SCAN+rVV10 single point with independent-particle optics (40 atoms, 48 k-points, 1 k-point for the optics, 52 empty bands): 23 s on 16 vCPUs (Intel Xeon).", "Together these used 24 vCPU-minutes."]}}